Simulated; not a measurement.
{"formula": "FeP4O11", "space_group": "P2_1/c", "property": "relaxed structure and formation energy", "method": {"name": "r²SCAN+U (U = 2.5 eV on Fe)", "program": "dft", "known_error": "On oxides and halides with a U in our tests, it missed measured formation enthalpies by 0.03 eV per atom and volumes by 1% on average. Its competing phases and elements may have used any of our builds. Put on one zero, their energies agreed within 0.13 meV per atom in nine of ten, but about one magnetic run in fifty ended in another state."}, "notes": ["The hull is built from a list of measured and predicted phases of these elements, in the same method. Most of those were relaxed by a learned potential and then loosely by DFT, which in a few left the potential's cell as it was.", "The energies of the metals with a U, and of O₂, F₂ and Cl₂, each have a shift that is fitted to measured formation enthalpies.", "A label such as P1 counts that element's sites, in the structure's order.", "The formation energy is relative to Fe's fitted energy, black P (measured enthalpies usually start from red P or else from white P, which lies higher) and O₂'s fitted energy.", "The relaxed crystal is itself among the listed phases, one from the Materials Project.", "In our tests on oxides, the gap in r²SCAN with a U missed measured ones by 0.5 eV on average, and was about as often too wide as too narrow.", "r²SCAN+U can choose the wrong magnetic order, or give one to a crystal that really has none."], "caution": "Some of these results are doubtful; see the notes after them.", "structure": {"cell": {"a": 8.181, "b": 12.36, "c": 11.261, "beta": 130.8}, "sites": [["Fe", "4e", 0.0082, 0.0288, 0.238], ["P", "4e", 0.0034, 0.7147, 0.8989], ["P", "4e", 0.3405, 0.505, 0.6568], ["P", "4e", 0.3497, 0.1507, 0.6], ["P", "4e", 0.3525, 0.6666, 0.2313], ["O", "4e", 0.0016, 0.6067, 0.8428], ["O", "4e", 0.0346, 0.1856, 0.1866], ["O", "4e", 0.1616, 0.2168, 0.5673], ["O", "4e", 0.2061, 0.5362, 0.6953], ["O", "4e", 0.2296, 0.7336, 0.0762], ["O", "4e", 0.2175, 0.6027, 0.2461], ["O", "4e", 0.2599, 0.0127, 0.9971], ["O", "4e", 0.2918, 0.0801, 0.474], ["O", "4e", 0.4627, 0.0936, 0.7613], ["O", "4e", 0.478, 0.1017, 0.2628], ["O", "4e", 0.4872, 0.7435, 0.8638]], "relaxed_in": "r²SCAN+U (U = 2.5 eV on Fe)", "before_relaxation": {"source": "a calculated one from the Materials Project", "space_group": "P2_1/c", "cell": {"a": 8.344, "b": 12.519, "c": 11.419, "beta": 131.18}, "sites": [["Fe", "4e", 0.0072, 0.0306, 0.237], ["P", "4e", 0.0016, 0.7122, 0.8993], ["P", "4e", 0.3422, 0.5038, 0.6606], ["P", "4e", 0.3497, 0.1528, 0.6004], ["P", "4e", 0.3503, 0.6653, 0.2334], ["O", "4e", 0.0014, 0.6024, 0.8493], ["O", "4e", 0.0309, 0.1903, 0.1871], ["O", "4e", 0.1678, 0.2191, 0.573], ["O", "4e", 0.2131, 0.5315, 0.7031], ["O", "4e", 0.2226, 0.7332, 0.0788], ["O", "4e", 0.2237, 0.6023, 0.2547], ["O", "4e", 0.2554, 0.0136, 0.9994], ["O", "4e", 0.2865, 0.0838, 0.472], ["O", "4e", 0.4671, 0.0946, 0.7618], ["O", "4e", 0.4876, 0.1008, 0.2675], ["O", "4e", 0.4898, 0.7452, 0.8654]]}}, "values": {"formation_energy_eV_per_atom": -2.267, "energy_above_hull_meV_per_atom": 0, "band_gap_eV": 3.34, "gap_is_direct": true, "least_direct_gap_eV": 3.34, "density_g_per_cm3": 2.74, "volume_Å3_per_atom": 13.47, "magnetic_order": "antiferromagnetic", "kind_of_order_is_decided_in_this_method": false, "net_moment_μB_per_formula_unit": 0.0, "dimensions_of_bonding": 3, "is_polar": false, "nearest_neighbours_Å": {"P–O": 1.45, "Fe–O": 2.07}, "neighbours": {"Fe": "6 O at 2.07 to 2.19 Å [FeO₆ octahedron, angles 81 to 97°]", "P1, P2, P3 and P4": "4 O at 1.45 to 1.64 Å", "O1, O2, O4, O6, O7 and O8": "1 P at 1.45 to 1.47 Å and 1 Fe at 2.07 to 2.19 Å (P–O–Fe 140 to 172°)", "O3, O5, O9, O10 and O11": "2 P at 1.56 to 1.64 Å (125 to 141° apart)"}, "lowest_mixture_of_other_formulas": [{"formula": "FeP2O6", "space_group": "C2/c", "share_of_atoms": 0.562, "formation_energy_eV_per_atom": -2.291, "structure_is_from": "the Materials Project"}, {"formula": "P2O5", "space_group": "Pnma", "share_of_atoms": 0.438, "formation_energy_eV_per_atom": -2.224, "structure_is_from": "the Materials Project"}], "energy_above_that_mixture_meV_per_atom": -5}, "measured": ["Measured on FeP4O11 (P-1): volume 12.67 Å³/atom (293 K, diffraction)."], "notes_on_the_results": {"notes": ["DFT reaches this structure both by itself and after a learned potential has taken the relaxation's first steps. No distortion of lower symmetry was looked for, except any that an order of spins or orbitals brings, so the crystal may be unstable against one.", "The lowest orders that were compared lie within 1 meV per magnetic atom of each other, so in this method the crystal would order only below about 10 K, if at all, unless other pairs of spins couple more strongly.", "Through its 6 O, Fe shares corners with 6 P. Through their 4 O, P1 and P2 each share corners with 2 Fe and 2 P (P–O–P 125 to 141°). Through their 4 O, P3 and P4 each share corners with 1 Fe and 3 P (P–O–P 125 to 141°).", "Another structure of this formula, a measured one (COD 4030922) in space group P-1, lies 1 meV per atom above the crystal, which counts as a tie, and its volume is about 6% smaller.", "The magnetic order is undecided, since the lowest states are too close to rank with confidence.", "Occupations of the d shells' natural orbitals, out of 1 for each spin, with U = 2.5 eV on Fe: Fe, majority 1.00 × 3, 0.99 × 2 and minority 0.99, 0.08, 0.06, 0.03, 0.02.", "The electrons with a U may settle in several states, and this is the lowest that a search found in this cell.", "The band gap is direct, at Γ. The valence bands are as high at the zone-boundary point k = (0, 0.5, 0), to within 0.01 eV. Here k is in the reciprocal axes of the conventional cell."]}, "run_times": {"relaxation_and_ground_state": ["The learned potential PET-OMat, first guess at the structure, which DFT may not use (64 atoms): 21 s on 4 vCPUs (Intel Xeon).", "r²SCAN+U single point, 32 runs: from 8 s (64 atoms, 8 k-points, light settings) to 7.5 min (64 atoms, 48 k-points, spin-polarised) on 16 vCPUs, summing to 36 min.", "r²SCAN+U search for the lowest filling of the orbitals, 3 runs (64 atoms, 4 k-points, spin-polarised, light settings): 66 s to 25 min each on 16 vCPUs (Intel Xeon), summing to 34 min.", "r²SCAN+U relaxation, 2 runs (64 atoms, spin-polarised): 2.5 min (8 k-points, 7 steps) and 3.3 min (12 k-points, 11 steps) on 16 vCPUs (Intel Xeon).", "r²SCAN+U single point with band energies, 2 runs (64 atoms, 48 k-points, spin-polarised): 72 s (bands at 14 k-points) and 3.4 min (bands at 67 k-points) on 16 vCPUs.", "Together these used 21 vCPU-hours."]}}